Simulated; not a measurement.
{"step": "CH3CH2OH* + F* → CH3CH2O* + HF*", "face": "Rh(111)", "about": "Part of a network of reactions for the thermal atomic layer deposition of Rh on itself. The slab was cut from the crystal at rev-vdW-DF2's lattice (a = 3.811 Å), and is 6.6 Å thick, with its lowest 50% of atoms held. In rev-vdW-DF2's tests of this slab with Cl, CO and an adatom, a finer k-mesh than the energies' moved an energy of adsorption by up to 0.01 eV (0.6%), a wider cell (where the site was the same) by 0.04 eV (2.1%), and more held layers by 0.06 eV (3.0%), where the percentages are of those energies' mean size. The clean slab has no moment in rev-vdW-DF2, but r²SCAN+rVV10 has a magnetic state that is 3 meV an atom lower, which isn't used.", "method": "Plane-wave PAW DFT in our DFT code. rev-vdW-DF2 made the structures and vibrations, from starts that learned potentials proposed, and r²SCAN+rVV10, optB88-vdW and RPBE are single points on those structures. optB88-vdW is close kin to rev-vdW-DF2, so their agreement shows little, and RPBE has no dispersion, so it binds large fragments too weakly. A star marks what is adsorbed. Each fragment is alone in its cell on a clean face, where a film that grows is crowded and rough. Energies are electronic, with no zero-point energy unless they say so. The slab is Rh64, with its lowest 32 atoms held, in a cell of 1.01 nm² by 25 Å, with a dipole correction. Its k-mesh is 2×2 shifted for structures and 3×3 shifted for energies, which are extrapolated from a Gaussian smearing of 0.2 eV. Each energy had a search for lower electronic states. rev-vdW-DF2's also tested for a magnet, and the other methods have spin only where it found one. Wavenumbers are with the slab held still, so by the reduced mass the stretch of a bond to one of its atoms is too low, by up to about half where that atom is much the lighter. Reactants and products are each at their lowest found, and apart, from runs that aren't among those timed here. Atoms count as bonded within 1.22 times the sum of their covalent radii plus 0.1 Å, and hollows of different stacking aren't told apart.", "search": "The learned potential PET-MAD began 18 scans and 40 guesses with the bonds half made, and refined the lowest, which it also tried at 24 other places. Another learned potential climbed from 32 copies of the lowest tops. DFT tried 5 of the lowest paths, and a lower one may exist. Moves between sites and conformers are taken to be faster than the step. One calculator jumped between all these structures, which is the likely cause of any warning on its trajectory's energy.", "known_errors": ["Against 15 barriers of small molecules on Ru, Rh, Ir and NiAl, derived from measurements (three are those of functionals that match molecular beams, one of them RPBE), the mean absolute error was 0.41 eV (46% of the mean size) in rev-vdW-DF2, 0.50 (55%) in r²SCAN+rVV10, 0.35 (39%) in optB88-vdW and 0.16 (18%) in RPBE. On average rev-vdW-DF2 put the 7 from the gas 0.56 eV (77%) too low, the 5 splittings on the surface 0.29 eV (31%) too low and the 3 recombinations 0.28 eV (22%) too high. In rev-vdW-DF2, 29 differences between them of over 0.2 eV (0.87 on average) were 58% off, and 86% had the right sign. So rev-vdW-DF2 missed our pass mark (0.2 eV and 25%, with differences under 50% off and 85% right in sign). RPBE met it. Trends between faces are barely tested. No measured case had a halogen, a precursor or a large ligand, or was on Mo or a silicide.", "A random 162 steps were searched again on PET-MAD alone, about three times as hard and from another seed. In rev-vdW-DF2 its top was over 0.1 eV lower (about 14% of a typical barrier) in 24, and that much higher in 11. Only 10 of the lower ones were converged saddles that lead to the products, and those were at most 0.5 eV lower.", "As a test of the program alone, VASP made r²SCAN+rVV10 single points on the same structures for 1099 steps of smaller fragments without spin. Its barriers differed from our DFT code's by a mean 0.004 eV (0.6% of their mean size), and by at most 0.03."], "outcome": "The top is a saddle that was converged on DFT's forces, with a negative curvature along its mode. DFT relaxations from its two sides gave the structures before and after it. Those could stop at 0.05 eV/Å, so either may be a shelf and no true minimum.", "top_above_the_reactants_eV": {"rev-vdW-DF2": 0.05, "r²SCAN+rVV10": 0.18, "optB88-vdW": 0.07, "RPBE": -0.05, "range": "0.23 eV, of values near zero (0.13 eV without RPBE)"}, "reaction_energy_eV": {"rev-vdW-DF2": -0.03, "r²SCAN+rVV10": 0.12, "optB88-vdW": 0.01, "RPBE": -0.15, "range": "0.27 eV, of values near zero (0.15 eV without RPBE)", "signs": "differ, but only by RPBE's"}, "rates": {"about": "By transition-state theory, at kT/h over the highest in free energy of the top and the two sides, with no tunnelling, diffusion or count of equivalent paths. Where two fragments meet, a constant is per site, and is to be multiplied by both coverages. The adsorbate's atoms vibrate harmonically on a rigid slab, with imaginary modes and those under 50 cm⁻¹ raised to that, which understates the entropy of what is loosely bound.", "°C": [200, 300, 400], "forward": {"rev-vdW-DF2_zero_point_change_to_the_top_eV": -0.06, "rev-vdW-DF2_prefactor_over_the_top_at_300_°C_per_s": "1.2e+13", "log10_rate_constant_per_s": {"rev-vdW-DF2": [13.0, 13.1, 13.1], "r²SCAN+rVV10": [11.6, 11.9, 12.2], "optB88-vdW": [12.9, 13.0, 13.0], "RPBE": [13.0, 13.1, 13.1], "range": [1.4, 1.2, 0.9], "range_without_RPBE": [1.4, 1.2, 0.9]}}, "backward": {"rev-vdW-DF2_zero_point_change_to_the_top_eV": 0.01, "rev-vdW-DF2_prefactor_over_the_top_at_300_°C_per_s": "9.3e+11", "log10_rate_constant_per_s": {"rev-vdW-DF2": [11.0, 11.2, 11.3], "r²SCAN+rVV10": [11.2, 11.4, 11.4], "optB88-vdW": [11.2, 11.4, 11.4], "RPBE": [9.7, 10.1, 10.4], "range": [1.5, 1.3, 1.0], "range_without_RPBE": [0.2, 0.2, 0.1]}}}, "in_rev-vdW-DF2": {"apart": {"CH3CH2OH*": "O to 1 Rh", "F*": "F to 3 Rh", "CH3CH2O*": "O to 3 Rh", "HF*": "no bond to the slab"}, "along_the_path": {"before": {"eV_against_the_top_on_the_structures_mesh": -0.35, "parting_O8–H9_Å": 1.08, "forming_H9–F10_Å": 1.31, "bonded": "O to 2 Rh; F to 1 Rh"}, "top": {"eV_against_the_top_on_the_structures_mesh": 0.0, "parting_O8–H9_Å": 2.09, "forming_H9–F10_Å": 0.95, "bonded": "O to 2 Rh"}, "after": {"eV_against_the_top_on_the_structures_mesh": -0.23, "parting_O8–H9_Å": 3.66, "forming_H9–F10_Å": 0.96, "bonded": "O to 3 Rh"}}, "at_the_top": {"bonds_to_the_slab_Å": {"O8–Rh(s)": [2.1, 2.13]}, "own_bonds_Å": {"C1–C5": 1.51, "C5–O8": 1.46}, "bader_charge_e": -0.47, "bader_charges_e": {"C1": 0.03, "C5": 0.43, "O8": -0.97, "F10": -0.73}, "work_function_eV": {"clean": 5.43, "with_it": 5.23}, "d_band_centre_of_the_bonded_atoms_when_clean_eV": -1.77, "largest_move_of_a_slab_atom_Å": 0.06, "wavenumbers_cm-1": "166i 21 41 65 69 144 163 194 205 259 349 401 497 790 826 969 1066 1115 1241 1319 1354 1424 1426 1443 2894 2932 2970 3006 3020 3602", "structure_Å": "C1 0.00 0.00 3.59; H2 0.08 0.49 4.57; H3 -0.03 -1.09 3.74; H4 0.90 0.25 3.00; C5 -1.25 0.48 2.87; H6 -1.22 1.57 2.68; H7 -2.16 0.24 3.44; O8 -1.36 -0.20 1.59; H9 -2.46 -1.79 2.37; F10 -2.94 -2.17 3.09; Rh(s) 0.01 0.30 0.04; Rh(s) -2.70 0.32 0.05"}}, "notes": ["In RPBE the top lies below the reactants or the products, so the barrier is only the rise to the higher of those."], "notes_on_the_results": {"doubts": ["The minimum just before the top, with the reactants side by side, lies 0.30 eV below them apart, so the barrier from there is that much higher."]}, "run_times": ["a search for a fragment's poses with the learned potential PET-MAD (73 atoms): 533 s on 16 vCPUs (AMD EPYC).", "a search for a step's saddles with the learned potential PET-MAD (74 atoms): 1,940 s on 16 vCPUs (AMD EPYC).", "rev-vdW-DF2 search for a saddle and its ends in our DFT code, with the learned potential PET-MAD choosing the steps, 2 runs (74 atoms): 945 to 1,434 s each on 16 vCPUs (AMD EPYC).", "rev-vdW-DF2 relaxation of a slab in our DFT code (64 atoms): 27 s on 16 vCPUs (AMD EPYC).", "rev-vdW-DF2 single point on a slab in our DFT code, with a search for lower electronic states, 3 runs (64 to 74 atoms): 18 to 410 s each on 16 vCPUs (AMD EPYC).", "r²SCAN+rVV10 single point on a slab in our DFT code, with a search for lower electronic states, 2 runs (64 to 74 atoms): 101 to 253 s each on 16 vCPUs (AMD EPYC).", "optB88-vdW single point on a slab in our DFT code, with a search for lower electronic states, 2 runs (64 to 74 atoms): 40 to 83 s each on 16 vCPUs (AMD EPYC).", "RPBE single point on a slab in our DFT code, with a search for lower electronic states, 2 runs (64 to 74 atoms): 29 to 63 s each on 16 vCPUs (AMD EPYC).", "searches for saddles and their ends with a learned potential, and not DFT (74 atoms): 19 s on one shared H100.", "rev-vdW-DF2 force constants of an adsorbate by finite differences in our DFT code, 2 runs (74 atoms): 579 to 721 s each on 16 vCPUs (AMD EPYC)."]}